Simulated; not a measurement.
{"film": "amorphous InGaZnO₄ of low density (5.53 g/cm³)", "defect": "an oxygen vacancy", "method": "Plane-wave PAW DFT in VASP 6.6.1, with the potentials In_d, Ga_d_GW, Zn, O and H, at 450 eV, in a periodic amorphous cell of about 72 metal atoms, made self-consistent at the one k-point (¼, ¼, ¼). Each run begins with a rough one in PBEsol, which in a charged cell gives a BRMIX warning, as it starts from neutral atoms. Every run is a single point at a structure that r²SCAN relaxed in our DFT code, in a cell that a learned potential had quenched. A defect's structure is a minimum from a search about one site. It needn't be the lowest there, nor its charge the stable one. The cell has one defect for about 100 O, and a uniform background cancels any charge. Its O are matched to the perfect film's by the least movement, which also names any vacant site, and a distance from the defect is from the nearest of that site and its H. The O K edge is the absorption of X-rays by one O's 1s electron, in the dipole approximation, as the mean of three polarisations. The cell is made self-consistent, without spin, with a whole 1s electron or half of one taken from that O and from the cell, in the meta-GGA r²SCAN or LAK. With that density held, the empty levels are found at four special k-points. A line's energy is its level, plus the cost in total energy of the whole hole in the same functional, plus one constant for each method, which puts crystalline ZnO's highest peak at 537.6 eV, the median of seven published spectra, which span 1.1 eV. Lines are Gaussians, 1 eV wide at half height, and there are no vibrations or excitations of a second electron. Everything is for 528 to 548 eV. The edge is where the cross-section first reaches 0.25 Mb, the mean energy is weighted by it, and a peak is a maximum that stands out by 3% of the highest. An initial-state shift is the depth of r²SCAN's 1s level with no hole, less the mean in the perfect cell. For that, the levels of the half of the atoms that lie furthest from the defect are aligned with the perfect cell's. The O is the hydroxyl's, or at a vacancy the one within 4 Å whose level the vacancy changes most, up or down. It's compared with the O at the same site of the perfect film. A film's spectrum would be the mean over all its O. In, Ga and Zn count as bonded to O within 2.65, 2.35 and 2.5 Å, and to H within 2.45, 2.2 and 2.25, and H to O within 1.3.", "film's_making": "The film is modelled by 8 cubic, periodic and stoichiometric cells of 168 atoms, with no surface and no hydrogen of their own. A learned potential cooled each from a melt, at 10 K/ps from 1,900 to 700 K, in a swollen box that it then released, which left it less dense, with wider voids. r²SCAN relaxed the cells to zero pressure, though a cube keeps a shear stress of about 1 GPa, and aged them: it put a vacancy (neutral, and +2) or a proton at each O, or a hydride beside each metal atom, relaxed, undid that and relaxed again, and kept any form that was over 0.04 eV lower with no O–O or metal–metal bond. A wider search can still find lower ones. A sputtered or ALD film isn't made so, and its structure may differ.", "known_errors": "At three sites in r²SCAN with a whole hole, a 3×3×3 mesh in place of the four k-points changed the cross-section by 1% on average, and moved the edge and peaks by at most 0.1 eV, though a faint peak can come or go. No larger cell was tried, and no second code has repeated a spectrum.", "lab_check": "Six measured peaks of crystalline β-Ga₂O₃, In₂O₃ and Mg(OH)₂ were compared with our nearest ones. On the scale that we had fixed beforehand, from the highest peaks of ZnO and MgO, r²SCAN's with a whole hole were 1.0 eV off on average, or 30% of the peaks' spacing, which misses our bar of 15%. That matched different peaks of MgO, so after seeing the spectra we set the scale here on ZnO alone. On it the miss is 0.5 eV (15%) with a whole hole in either functional, which is no fresh test. Half a hole does as well on the oxides, but gives no separate first peak in the hydroxide. The heights weren't checked, and we found no measured spectrum of a film like these or of a defect.", "series": "O K edges: oxygen vacancies in amorphous InGaZnO₄ of low density (5.53 g/cm³)", "cell": {"name": "cell 2, site 153", "atoms_with_no_defect": "In24 Ga24 Zn24 O96", "side_Å": 12.94, "film's_density_g/cm³": 5.53}, "charge": "0", "metals_about_the_vacant_site_in_the_perfect_film": "InGa2Zn", "atoms_within_4_Å_of_the_defect_or_described_below,_by_their_numbers_in_this_cell,_xyz_in_Å": "the vacant site: 0.00 0.00 0.00; Zn 58: -0.54 1.27 0.65; Ga 28: 1.65 0.06 0.56; Ga 31: -1.00 -1.92 0.89; O 133: 0.43 -2.33 -0.16; In 22: 0.46 -1.30 -1.99; O 136: 2.31 -0.23 -1.22; O 157: -2.44 -1.17 0.09; O 141: -0.60 -1.12 2.50; O 114: -0.24 3.04 -0.15; O 151: 2.25 1.47 1.70; O 125: 2.37 -1.46 1.58; O 123: -1.35 1.86 2.38; O 108: -0.61 -0.21 -3.37; Ga 39: -1.31 0.36 3.41; Ga 34: 1.12 3.30 -1.33; O 128: -3.38 1.68 -0.05; O 90: 0.89 2.38 -2.83; O 89: -1.52 -2.67 -2.35; Zn 66: 1.05 -1.49 3.47; Zn 50: -0.75 1.70 -3.51", "O": "atom 128", "is": "the most changed O within 4 Å", "neighbours_(and_how_many_O_each_metal_has)": "Ga at 1.83 Å (4 O), Ga at 1.88 Å (4 O), Zn at 2.07 Å (5 O)", "from_the_defect_Å": 3.77, "in_the_perfect_film": "Ga at 1.88 Å (4 O), Ga at 1.95 Å (4 O), Zn at 2.06 Å (4 O), Zn at 2.23 Å (5 O)", "moved_from_there_Å": 0.15, "initial-state_shift_in_r²SCAN_eV": 0.09, "of_which_the_change_from_the_perfect_film_eV": -0.71, "absorption_in_the_perfect_film": {"cross-section_in_Mb_at_every_0.5_eV_from_528_eV": {"r²SCAN, whole hole": "0.00 0.00 0.00 0.00 0.00 0.00 0.00 0.02 0.08 0.20 0.39 0.68 1.04 1.34 1.65 1.59 1.10 0.76 0.62 0.56 0.57 0.59 0.59 0.65 0.77 0.72 0.58 0.50 0.41 0.30 0.25 0.23 0.24 0.28 0.28 0.27 0.28 0.30 0.32 0.32 0.30", "r²SCAN, half a hole": "0.00 0.00 0.00 0.00 0.00 0.00 0.01 0.03 0.09 0.18 0.32 0.51 0.72 1.00 1.55 1.90 1.53 1.08 0.88 0.79 0.77 0.73 0.69 0.82 1.01 0.98 0.86 0.71 0.52 0.41 0.33 0.30 0.32 0.31 0.31 0.32 0.34 0.36 0.36 0.34 0.32", "LAK, whole hole": "0.00 0.00 0.00 0.00 0.00 0.00 0.01 0.03 0.10 0.22 0.41 0.72 1.07 1.36 1.62 1.47 0.98 0.70 0.60 0.54 0.55 0.57 0.57 0.62 0.74 0.70 0.56 0.48 0.40 0.30 0.26 0.23 0.23 0.27 0.27 0.27 0.28 0.29 0.31 0.31 0.29"}, "peaks_in_eV_(and_Mb)": {"r²SCAN, whole hole": "535.2 (1.70), 540.1 (0.78)", "r²SCAN, half a hole": "535.5 (1.90), 540.1 (1.03)", "LAK, whole hole": "535.1 (1.63), 540.1 (0.75)"}, "edge_eV": {"r²SCAN, whole hole": 532.66, "r²SCAN, half a hole": 532.79, "LAK, whole hole": 532.6}, "mean_energy_eV": {"r²SCAN, whole hole": 538.28, "r²SCAN, half a hole": 538.66, "LAK, whole hole": 538.23}}, "absorption_with_the_defect": {"cross-section_in_Mb_at_every_0.5_eV_from_528_eV": {"r²SCAN, whole hole": "0.00 0.00 0.00 0.00 0.00 0.00 0.02 0.09 0.20 0.36 0.59 0.84 0.98 1.18 1.34 1.16 0.89 0.70 0.59 0.57 0.56 0.52 0.57 0.71 0.76 0.67 0.60 0.50 0.40 0.36 0.30 0.28 0.31 0.30 0.29 0.29 0.31 0.33 0.34 0.33 0.31", "r²SCAN, half a hole": "0.00 0.00 0.00 0.00 0.00 0.01 0.04 0.09 0.17 0.31 0.50 0.63 0.72 1.02 1.41 1.45 1.20 0.96 0.85 0.79 0.67 0.59 0.66 0.87 0.95 0.93 0.84 0.68 0.58 0.47 0.38 0.36 0.35 0.34 0.34 0.35 0.37 0.38 0.37 0.35 0.35", "LAK, whole hole": "0.00 0.00 0.00 0.00 0.00 0.01 0.03 0.11 0.22 0.37 0.62 0.86 0.98 1.14 1.28 1.11 0.85 0.67 0.56 0.55 0.54 0.51 0.54 0.68 0.75 0.66 0.58 0.49 0.39 0.35 0.29 0.27 0.29 0.29 0.29 0.29 0.30 0.32 0.33 0.31 0.30"}, "peaks_in_eV_(and_Mb)": {"r²SCAN, whole hole": "535.0 (1.34), 539.9 (0.77)", "r²SCAN, half a hole": "535.3 (1.49), 540.0 (0.95)", "LAK, whole hole": "535.0 (1.28), 539.9 (0.75)"}, "edge_eV": {"r²SCAN, whole hole": 532.16, "r²SCAN, half a hole": 532.31, "LAK, whole hole": 532.13}, "mean_energy_eV": {"r²SCAN, whole hole": 538.36, "r²SCAN, half a hole": 538.73, "LAK, whole hole": 538.32}}, "change_from_the_perfect_film_eV": {"edge": {"r²SCAN, whole hole": -0.5, "r²SCAN, half a hole": -0.48, "LAK, whole hole": -0.47}, "mean energy": {"r²SCAN, whole hole": 0.08, "r²SCAN, half a hole": 0.07, "LAK, whole hole": 0.09}}, "run_times": ["r²SCAN ground state, with core levels and field gradients, in VASP, 2 runs (167 to 168 atoms): 607 to 1,280 s each on 16 vCPUs (Intel Xeon).", "r²SCAN single point with a core hole, and its absorption at that density, in VASP, 2 runs (167 to 168 atoms): 2,067 to 2,147 s each on 16 vCPUs (AMD EPYC, Intel Xeon).", "r²SCAN single point with half a core hole, and its absorption at that density, in VASP, 2 runs (167 to 168 atoms): 2,156 to 2,313 s each on 16 vCPUs (AMD EPYC, Intel Xeon).", "LAK single point with a core hole, and its absorption at that density, in VASP, 2 runs (167 to 168 atoms): 1,589 to 2,357 s each on 16 vCPUs (AMD EPYC, Intel Xeon).", "LAK ground state, with core levels and field gradients, in VASP, 2 runs (167 to 168 atoms): 743 to 1,083 s each on 16 vCPUs (AMD EPYC, Intel Xeon)."]}